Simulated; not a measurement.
{"formula": "Cu4Te5Se", "space_group": "Pmmn", "property": "band gap", "method": {"name": "HSE06, without phonons or spin–orbit coupling", "program": "dft", "known_error": "In our tests HSE06 closed several narrow gaps, of up to 0.3 eV, and an optical one of 0.75 eV. A zero can also be false where the real crystal has a lower symmetry."}, "notes": ["The calculation keeps the crystal's symmetry, so it could miss a gap that needs orbitals or charges to order, or atoms to pair."], "values": {"band_gap_eV": 0.0, "band_gap_with_spin_orbit_eV": null}, "structure": {"origin_choice": 2, "cell": {"a": 8.085, "b": 8.811, "c": 6.737}, "sites": [["Cu", "4e", 0.25, 0.5099, 0.0059], ["Cu", "4f", 0.5147, 0.25, 0.5803], ["Te", "2a", 0.25, 0.25, 0.7879], ["Te", "8g", 0.0015, 0.593, 0.7554], ["Se", "2b", 0.25, 0.75, 0.2091]], "relaxed_in": "r²SCAN", "starting_structure": "a calculated one from the Alexandria database"}, "ground_state": {"method": "r²SCAN", "program": "dft", "energy_above_hull_meV_per_atom": 84, "band_gap_eV": 0.0, "band_gap_with_spin_orbit_eV": 0.0, "magnetic_order": "none"}, "notes_on_the_results": {"notes": ["HSE06 with spin–orbit coupling wasn't run, since so plain a metal would have no gap with it either."]}, "run_times": {"this_property": ["HSE06 single point with band energies (20 atoms, 36 k-points, bands at 13 k-points): 8.2 min on 32 vCPUs (AMD EPYC).", "HSE06 single point (20 atoms, 36 k-points): 2.7 min on 32 vCPUs (AMD EPYC).", "Together these used 5.8 vCPU-hours."]}}